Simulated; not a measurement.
{"formula": "C13H20N2O5", "space_group": "C2/c", "property": "band gap", "method": {"name": "HSE06, without phonons or spin–orbit coupling, but for the values that name the coupling", "program": "dft", "known_error": "In our tests on crystals of molecules or rare-gas atoms, HSE06's gap was 2 to 4.6 eV narrower than our G₀W₀'s and 3.8 narrower than one measured band gap, though 0.3 above one edge of absorption."}, "notes": ["Coordinates of k are in the reciprocal axes of the conventional cell."], "structure": {"cell": {"a": 20.384, "b": 4.536, "c": 16.378, "beta": 117.99}, "sites": [["C", "4e", 0, 0.1289, 0.25], ["C", "8f", 0.0612, 0.2444, 0.0971], ["C", "8f", 0.1322, 0.1103, 0.3636], ["C", "8f", 0.1341, 0.2614, 0.4475], ["C", "8f", 0.1402, 0.2831, 0.1176], ["C", "8f", 0.1696, 0.0934, 0.0679], ["C", "8f", 0.186, 0.4812, 0.1774], ["H", "8f", 0.0233, 0.2703, 0.0235], ["H", "8f", 0.0574, 0.2518, 0.8003], ["H", "8f", 0.0467, 0.4026, 0.1361], ["H", "8f", 0.0514, 0.0223, 0.1151], ["H", "8f", 0.0922, 0.4342, 0.4267], ["H", "8f", 0.1461, 0.2766, 0.3257], ["H", "8f", 0.175, 0.0598, 0.8861], ["H", "8f", 0.1676, 0.3749, 0.7156], ["H", "8f", 0.1892, 0.3527, 0.4906], ["H", "8f", 0.2426, 0.5051, 0.1894], ["O", "4e", 0, 0.4044, 0.25], ["O", "8f", 0.1144, 0.0599, 0.5005], ["O", "8f", 0.2343, 0.0761, 0.0849], ["N", "8f", 0.0618, 0.0286, 0.8036]], "relaxed_in": "r²SCAN+rVV10", "starting_structure": "a measured one from the Crystallography Open Database"}, "values": {"band_gap_eV": 4.4, "gap_type": "indirect", "valence_top_at": "zone-boundary point k = (0.5, 0.5, −0.5)", "conduction_bottom_at": "zone-boundary point k = (1, 0, 0)", "least_direct_gap_eV": 4.43, "least_direct_gap_at": "zone-boundary point k = (1, 0, 0)", "band_gap_with_spin_orbit_eV": 4.41}, "ground_state": {"method": "r²SCAN+rVV10", "program": "dft", "energy_above_hull_meV_per_atom": 174, "band_gap_eV": 3.3, "magnetic_order": "none"}, "notes_on_the_results": {"notes": ["The gap with spin–orbit coupling is HSE06's, plus the 0.01 eV that the coupling adds to the gap in r²SCAN on this structure.", "The remaining notes are on the crystal's structure and ground state.", "Its volume ends 6% smaller than in the measured structure from which it began. The calculation leaves out thermal and zero-point expansion."]}, "run_times": {"this_property": ["HSE06 single point with band energies (80 atoms, 12 k-points, bands at 4 k-points): 53 s on 32 vCPUs (Intel Xeon).", "r²SCAN single point, 2 runs (80 atoms): 10 s (24 k-points) and 22 s (60 k-points) on 16 vCPUs (Intel Xeon).", "r²SCAN single point with band energies, 2 runs (80 atoms, 24 k-points, bands at 35 k-points): 12 to 29 s each on 16 vCPUs.", "r²SCAN+SOC single point with band energies (80 atoms, 24 k-points, with a search for the band edges over many further k-points): 41 s on 16 vCPUs (Intel Xeon).", "Together these used 59 vCPU-minutes.", "Of these, the runs added for a study of the band edges with spin–orbit coupling (methods run: r²SCAN, r²SCAN+SOC) used 30 vCPU-minutes.", "A calculation may also rest on runs that weren't added for it."]}}